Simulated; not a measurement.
{"formula": "Cu8ZnIn2", "space_group": "Immm", "property": "orbital make-up of the electronic states", "method": {"name": "r²SCAN, with Löwdin's projections of the states", "program": "our DFT code", "known_error": "In our tests on 61 crystals, our DFT code and VASP agreed within 0.05 eV on a centre and 1 point on a share nine times in ten, but another choice of orbitals often changes a share by 10 to 60% of itself, and typically moves a centre by 0.1 eV, or by 0.3 for an early metal's d and 0.7 for a metal's p."}, "notes": ["Our DFT code projects the states on free atoms' orbitals, made orthogonal by Löwdin's method, and our own script averages over energy, so counts and shares are approximate.", "A shell's centre is the mean energy of the middle 80% of its filled states, over all its element's atoms, and its marks are the means around their 10% and 90% points. Its count includes its share of the bonds, so a formally empty shell has one too.", "In our tests against measurement (in arXiv:1505.05245 and arXiv:2007.11150), r²SCAN put the d states of Zn and Cd 1.6 to 3.2 eV too high.", "Energies are from the Fermi level, and states are counted down to −12 eV, or −17 for Zn 3d, In 5s and In 5p. A shell may have gaps between its marks, so its centre is a mean and needn't be a level. Weight in a distant band can pull a mark far out, and the centre too.", "Densities of states are of both spins, and are converged to about 5%, except beside narrow peaks and in dips. Those at the Fermi level are averaged over about 0.1 eV, so beside a steep edge they take in its tail.", "These states are calculated without spin–orbit coupling, which would split In 5p."], "caution": "Some of these results are doubtful; see the notes after them.", "structure": {"cell": {"a": 3.478, "b": 7.987, "c": 10.92}, "sites": [["Cu", "4g", 0, 0.2237, 0], ["Cu", "4i", 0, 0, 0.1714], ["Cu", "8l", 0, 0.2644, 0.3314], ["Zn", "2b", 0, 0.5, 0.5], ["In", "4j", 0.5, 0, 0.3622]], "relaxed_in": "r²SCAN", "starting_structure": "a calculated one from the Alexandria database"}, "values": {"filled_shells": {"Cu 3d": {"electrons_per_atom": 9.8, "centre_eV": -3.18, "lower_mark_eV": -4.4, "upper_mark_eV": -2.1}, "Zn 3d": {"electrons_per_atom": 10.0, "centre_eV": -7.66, "lower_mark_eV": -7.8, "upper_mark_eV": -7.0}, "In 5s": {"electrons_per_atom": 1.3, "centre_eV": -6.11, "lower_mark_eV": -9.0, "upper_mark_eV": -1.3}, "In 5p": {"electrons_per_atom": 2.6, "centre_eV": -3.63, "lower_mark_eV": -7.4, "upper_mark_eV": -0.6}}, "states_at_the_fermi_level_per_eV_per_atom": 0.28, "mean_states_per_eV_per_atom_in_ranges_from_the_fermi_level": {"−1.5 to 0 eV": 0.33, "−0.3 to 0 eV": 0.29, "0 to 0.3 eV": 0.27, "0 to 1.5 eV": 0.24}, "shares_at_the_fermi_level_percent": {"In 5p": 25, "Cu 3d": 24, "In 5s": 6, "the rest": 45}, "states_at_the_fermi_level_per_eV_per_atom_of_its_element": {"Cu 3d": 0.092, "Zn 3d": 0.007, "In 5s": 0.09, "In 5p": 0.4}}, "ground_state": {"method": "r²SCAN", "program": "our DFT code", "energy_above_hull_meV_per_atom": 38, "magnetic_order": "none"}, "notes_on_the_results": {"notes": ["Within 1.5 eV of the Fermi level the density of states, per eV and atom and averaged over about 0.1 eV, is highest (0.38) at the lower end of that range. Within 1.5 eV of the Fermi level it is lowest (0.21) at the upper end of that range.", "The rest of the states lies in shells that aren't named, such as most elements' outer s, or in no orbital, as between the atoms. At the Fermi level it is so large that the named shells are a poor description. Most metals' empty p shells aren't projected on, so their neighbours' counts and shares take in part of that weight."]}, "run_times": {"this_property": ["Our DFT code, r²SCAN single point with density of states (11 atoms, 11×11×11 k-mesh, 21×21×21 k-mesh for the density of states): 1.7 min on 16 vCPUs (AMD EPYC)."]}}